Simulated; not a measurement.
{"series": "Capture at the levels of In_Hf in polar orthorhombic HfO₂", "what_changes": "the charge", "about": "These values are gathered from the members' own records, and the series may have further members that aren't given here. A pair of members is compared in the methods that have both. The methods disagree on it if two put it in opposite orders, each by more than any stated margin, and it's otherwise too close to tell if one is within that margin. Signs are counted likewise. A percentage is null where the mean size is within the margin. Agreement between methods doesn't show that they're right.", "quantities": [{"quantity": "the level above the valence band, in eV", "methods_and_checks": ["DFT, in supercells of 120 to 224 sites, with the screened hybrid HSE06, r²SCAN with 1/ε∞ of exact exchange (DD-r²SCAN), the middle-range hybrid HISS and plain r²SCAN. Each has its own band edges and its own curves, along the line between the two charges' minima. A small v is a vacancy. HSE06's levels passed their lab check, missing 55 measured ones, mostly in Si, Ge and GaN, by 0.13 eV on average (10% of the gap), while HISS's and r²SCAN's failed it. HSE06's differences within a host missed by 0.14 eV, nearly their own mean size, its only three in oxides were about 0.4 eV too shallow, and no gate oxide or silicon nitride was checked."], "members": [{"member": "(+1/0)", "note": "Its own record has further notes. It's outside the gap in r²SCAN. The search for starts, in HSE06 or r²SCAN, met a state well under its own lowest In_Hf(+1), at this charge or another, in which the host had rearranged further or another defect had formed. That state wasn't taken as a start. The search for starts, in HSE06 or r²SCAN, met a state well under its own lowest In_Hf(0), at this charge or another, in which the host had rearranged further or another defect had formed. That state wasn't taken as a start.", "HSE06": 0.47, "DD-r²SCAN": 0.92, "r²SCAN": -0.11}, {"member": "(0/-1)", "note": "Its own record has further notes. The search for starts, in HSE06 or r²SCAN, met a state well under its own lowest In_Hf(0), at this charge or another, in which the host had rearranged further or another defect had formed. That state wasn't taken as a start.", "HSE06": 0.62, "DD-r²SCAN": 1.04, "HISS": 1.13, "r²SCAN": 0.03}, {"member": "(-1/-2)", "note": "-2 is never the stable charge. Its own record has further notes. It's outside the gap in r²SCAN.", "HSE06": 6.04, "DD-r²SCAN": 6.58, "HISS": 6.9, "r²SCAN": 5.18}, {"member": "(-2/-3)", "note": "-2 is never the stable charge. Its own record has further notes."}]}, {"quantity": "the mean of the two charges' relaxation energies, in eV", "methods_and_checks": ["DFT, in supercells of 120 to 224 sites, with the screened hybrid HSE06, r²SCAN with 1/ε∞ of exact exchange (DD-r²SCAN), the middle-range hybrid HISS and plain r²SCAN. Each has its own band edges and its own curves, along the line between the two charges' minima. A small v is a vacancy. These missed their lab check: 20 in HSE06, mostly in GaN, were too large by 0.17 eV on average (53% of their mean), as an offset and not a factor, though changes within a host were good to 28%."], "members": [{"member": "(+1/0)", "note": "Its own record has further notes. HSE06's, DD-r²SCAN's and r²SCAN's rest on an extended curve.", "HSE06": 1.16, "DD-r²SCAN": 1.28, "HISS": 1.4}, {"member": "(0/-1)", "note": "Its own record has further notes. HSE06's, DD-r²SCAN's and r²SCAN's rest on an extended curve.", "HSE06": 1.22, "DD-r²SCAN": 1.22, "HISS": 1.35}, {"member": "(-1/-2)", "note": "-2 is never the stable charge. Its own record has further notes. HSE06's, DD-r²SCAN's, HISS's and r²SCAN's rest on an extended curve.", "HSE06": 1.03, "DD-r²SCAN": 1.15, "HISS": 1.24}, {"member": "(-2/-3)", "note": "-2 is never the stable charge. Its own record has further notes. HSE06's and r²SCAN's rest on an extended curve."}]}, {"quantity": "the classical barrier to capturing an electron, in eV, where the level is in the gap and the curves give one under 2.5", "methods_and_checks": ["DFT, in supercells of 120 to 224 sites, with the screened hybrid HSE06, r²SCAN with 1/ε∞ of exact exchange (DD-r²SCAN), the middle-range hybrid HISS and plain r²SCAN. Each has its own band edges and its own curves, along the line between the two charges' minima. A small v is a vacancy. These missed their lab check: half of 16 in HSE06 were 0.12 to 2.3 eV where the measured activation energy is under 0.09, so a high one doesn't show that the real capture is slow."], "members": [{"member": "(+1/0)", "note": "Its own record has further notes. HSE06's is over 2.5."}, {"member": "(0/-1)", "note": "Its own record has further notes."}, {"member": "(-1/-2)", "note": "-2 is never the stable charge. Its own record has further notes. HSE06's, DD-r²SCAN's and HISS's rest on an extended curve."}, {"member": "(-2/-3)", "note": "-2 is never the stable charge. Its own record has further notes."}]}, {"quantity": "the classical barrier to capturing a hole, in eV, where the level is in the gap and the curves give one under 2.5", "methods_and_checks": ["DFT, in supercells of 120 to 224 sites, with the screened hybrid HSE06, r²SCAN with 1/ε∞ of exact exchange (DD-r²SCAN), the middle-range hybrid HISS and plain r²SCAN. Each has its own band edges and its own curves, along the line between the two charges' minima. A small v is a vacancy. These missed their lab check: half of 16 in HSE06 were 0.12 to 2.3 eV where the measured activation energy is under 0.09, so a high one doesn't show that the real capture is slow."], "members": [{"member": "(+1/0)", "note": "Its own record has further notes. DD-r²SCAN's rests on an extended curve.", "HISS": 0.03}, {"member": "(0/-1)", "note": "Its own record has further notes. HSE06's, DD-r²SCAN's and r²SCAN's rest on an extended curve.", "HSE06": 0.04, "DD-r²SCAN": 0.0, "HISS": 0.01}, {"member": "(-1/-2)", "note": "-2 is never the stable charge. Its own record has further notes. HSE06's is over 2.5."}, {"member": "(-2/-3)", "note": "-2 is never the stable charge. Its own record has further notes. HSE06's is over 2.5."}]}]}